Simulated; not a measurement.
{"formula": "Sc3Al3C", "space_group": "Fd-3m", "property": "optical response and colour of a metal", "method": {"name": "r²SCAN", "program": "dft", "known_error": "In our tests on 21 metals, its reflectance near 633 nm missed the measured one by 4 percentage points in the median, but by 19 to 28 in copper, TiN and AuAl₂, and in an earlier test by 38 in VN."}, "notes": ["The spectrum is that of independent particles, without local fields or spin–orbit coupling. The free electrons' damping isn't calculated, but taken as 0.1 eV. The transitions between bands are smeared by 0.1 eV, and their lifetimes, which would smooth peaks and dips, are left out.", "A reflectance is a flat surface's at normal incidence, and the colour is that of its mirror reflection in daylight. They and ε are means over polarisations. The film is free-standing and has that mean ε, and the sunlight is AM1.5G. The sphere is far smaller than the wavelength, and a value for a range is a mean over photon energy.", "The lowest plasmon is taken as the first energy at which ε₁ rises through zero with an ε₂ under 2, or under 5 if that zero is sharp. The strongest peak of energy loss can lie far higher. Over 8 eV ε₁ often grazes zero, so the plasmon can be many eV wide, and another zero could have counted. Its energy hasn't been tested against measurement."], "values": {"unscreened_plasma_energy_of_free_electrons_eV": 2.45, "lowest_plasmon_eV": 14.89, "interband_onset_eV": null, "reflectance_percent": {"450 nm": 55, "550 nm": 53, "633 nm": 50, "650 nm": 50}, "permittivity_at_633_nm": {"ε1": 7.8, "ε2": 21}, "interband_ε2": {"0.5 eV": 90, "0.75 eV": 50, "1 eV": 18, "1.25 eV": 12, "1.5 eV": 16, "2 eV": 21, "3 eV": 17, "5 eV": 8.7}, "colour_CIELAB": {"L*": 78, "a*": -3, "b*": -2, "C*": 3}, "sunlight_absorbed_by_an_opaque_piece_percent": 45, "daylight_through_a_10_nm_film_percent": 19, "absorption_of_a_small_sphere_in_water_um2_per_um3": {"400 to 700 nm": 12, "700 to 1350 nm": 6.7}, "mean_interband_ε2_from_800_to_2500_nm": 32}, "structure": {"origin_choice": 2, "cell": {"a": 12.36}, "sites": [["Sc", "48f", 0.4325, 0.125, 0.125], ["Al", "16c", 0, 0, 0], ["Al", "32e", 0.2066, 0.2066, 0.2066], ["C", "16d", 0.5, 0.5, 0.5]], "relaxed_in": "r²SCAN", "starting_structure": "a calculated one from the Alexandria database"}, "ground_state": {"method": "r²SCAN", "program": "dft", "energy_above_hull_meV_per_atom": 68, "magnetic_order": "none"}, "notes_on_the_results": {"notes": ["The mean ε₁ first rises through zero at 1.20 eV, but with an ε₂ of 12 that is too damped to count as a plasmon. The lowest zero that is sharp, or has little loss, is the plasmon at 14.89 eV.", "Up to 8 eV, the mean ε₂ of the transitions between bands has a local peak of 26 at 2.4 eV. It is already over 1 at 0.3 eV, the lowest energy that is looked at, so no onset is given. A clear window, in which it stays under 1 just above the plasmon, is looked for only where the plasmon lies under 5 eV.", "Between 0.5 and 5 eV, a small sphere of it in water absorbs with its most prominent peak at 1.16 eV, where its cross-section for each volume is 10 μm² per μm³ and ε is −2.8 + 12i. By 5 eV that cross-section has risen further, to 61. The sphere's plasmon needs ε₁ near −3.5 and a small ε₂."]}, "run_times": {"this_property": ["r²SCAN single point with independent-particle optics (28 atoms, 5×5×5 k-mesh, 294 bands, k·p interpolation between the k-points): 79 s on 4 vCPUs (Intel Xeon)."]}}